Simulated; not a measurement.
{"formula": "TlCdBr3", "space_group": "Pnma", "property": "band gap under pressure", "method": {"name": "r²SCAN+rVV10, from cells of slightly less and more volume with the shape and atoms relaxed, at 0 K", "program": "dft", "known_error": "In our tests of r²SCAN on nine mostly stiff crystals without moments, the gap's dE/d ln V was on average 1.0 eV from the measured one and its dE/dP 7 meV per GPa, though a soft crystal's error per GPa can be many times that."}, "notes": ["The slopes leave out spin–orbit coupling, which can change them.", "The remaining notes are on the crystal's structure and ground state.", "Without spin–orbit coupling, the gap in r²SCAN+rVV10 of a halide of Tl or Pb is typically about 10% too narrow.", "With spin–orbit coupling a gap in r²SCAN+rVV10 is usually too narrow, so it needn't be nearer the real one than the gap without."], "values": {"gap_slope_with_pressure_meV_per_GPa": -74.9, "gap_slope_with_log_volume_eV": 2.02, "least_direct_gap_slope_with_log_volume_eV": 2.1, "hydrostatic_bulk_modulus_GPa": 27.0}, "structure": {"cell": {"a": 9.331, "b": 4.115, "c": 15.331}, "sites": [["Tl", "4c", 0.0666, 0.25, 0.1758], ["Cd", "4c", 0.3333, 0.25, 0.9431], ["Br", "4c", 0.2093, 0.25, 0.7856], ["Br", "4c", 0.3361, 0.25, 0.5067], ["Br", "4c", 0.4744, 0.25, 0.1056]], "relaxed_in": "r²SCAN+rVV10", "starting_structure": "a measured one from the Crystallography Open Database"}, "ground_state": {"method": "r²SCAN+rVV10", "program": "dft", "energy_above_hull_meV_per_atom": 0, "band_gap_eV": 3.12, "band_gap_with_spin_orbit_eV": 2.84, "magnetic_order": "none"}, "notes_on_the_results": {"notes": ["With 2% less and more volume (steps of 0.02 in ln V), and the shape and atoms relaxed, the pressure changes by +0.57 and −0.51 GPa, which is a bulk modulus of 27.0 GPa. Each 1% of volume changes a by 0.49%, b by 0.23% and c by 0.28%.", "The r²SCAN+rVV10 gap changes by −41 meV when squeezed and by +40 meV when stretched, so dE/d ln V is 2.02 eV and dE/dP is −74.9 meV per GPa.", "The least direct gap changes by −43 meV when squeezed and by +41 meV when stretched, so its dE/d ln V is 2.10 eV and its dE/dP is −77.7 meV per GPa."]}, "run_times": {"this_property": ["r²SCAN+rVV10 relaxation in a fixed cell, 8 runs (20 atoms, 72 k-points): from 15 s (1 step) to 30 s (4 steps) on 16 vCPUs (AMD EPYC), summing to 2.8 min.", "r²SCAN+rVV10 single point with band energies, 3 runs (20 atoms, 16 k-points): from 12 s (bands at 44 k-points) to 15 s (bands at 50 k-points) on 16 vCPUs (AMD EPYC), summing to 40 s.", "Together these used 56 vCPU-minutes."]}}